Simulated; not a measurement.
{"material": "amorphous Si₇₅Ti₂₅ oxide", "family": "silicate glasses and oxynitrides", "design": {"base": "Si", "second": "Ti", "second_percent": 25, "third": null, "third_percent": 0, "fourth": null, "fourth_percent": 0, "nitrogen": 0}, "nominal_atomic_percent": {"O": 66.67, "Si": 25.0, "Ti": 8.33}, "method": "One cell of this glass, which learned potentials quenched from the melt and DFT then relaxed. One cell's values scatter about the glass's. Springs kept the hot anions from pairing. So fast a quench leaves more disorder than a real glass has, and the composition may really crystallise or unmix. VASP then calculated the cells in r²SCAN+rVV10 at one k-point, without spin. A cell counts as relaxed if no force is over 0.15 eV/Å. A learned potential proposes how the ions follow a strain or a field, and directions in which it slides are pinned. That can leave one cell's modulus a fifth too high. The moduli are Voigt's averages, an upper bound. Neighbours are counted within 1.32 times the cation's usual distance to its three nearest anions, and their means are over the cations. The mean bond length averages each kind of bond's median. The formation energy is from the elements' crystals and molecules, whose runs had their own cutoff and k-meshes, with no correction. The electrons' responses are plain r²SCAN's. The spectrum is of independent electrons on a finer mesh, with the empty bands raised by HSE06's shift. Tauc's line is fitted where α is 30,000 to 200,000 per cm, and no gap is given where it ends well below the cells' lowest transitions. The index is at 633 nm, from ε∞ in a finite field, with that spectrum's dispersion.", "check_against_measurements": {"summary": "Against measurements on dense films and bulk glasses of oxides and oxynitrides, this method's mean error, and its root-mean-square error in a change, were: density 1% low and 5% (45 cases); Young's modulus 18% low and 21% (29 cases); index 1% high and 3% (34 cases); dielectric constant κ 3% low and 37% (76 cases); Tauc gap 13% low and 23% (31 cases, and 1 with no value). Over amorphous materials of all sorts, they were 1% high and 2% for 50 bond lengths, and 1% high and 13% for 53 coordination numbers. No formation energy or thermal conductivity was compared.", "properties": {"density": {"bar": "met", "least_change_taken_as_resolved": "12%"}, "Young's modulus": {"bar": "missed, with an error in a change of 21% (23% among films), against a bar of 11% and 64% for predicting no change", "least_change_taken_as_resolved": "26%"}, "refractive index": {"bar": "missed, with an error in a change of 4.1% among films, against a bar of 3.5% and 19% for predicting no change", "least_change_taken_as_resolved": "7%"}, "dielectric constant κ": {"bar": "missed, with an error in a change of 37% (45% among films), against a bar of 15% and 90% for predicting no change", "least_change_taken_as_resolved": "45%"}, "Tauc gap": {"bar": "missed, with an error in a change of 23%, against a bar of 9% and 39% for predicting no change", "least_change_taken_as_resolved": "26%"}, "mean bond length": {"bar": "missed, with an error in a change of 2.7% among films, against a bar of 2% and 22% for predicting no change", "least_change_taken_as_resolved": "4%"}, "mean coordination number": {"bar": "missed, with an error in a change of 13% (15% among films), against a bar of 10% and 69% for predicting no change", "least_change_taken_as_resolved": "17%"}}}, "atoms_in_the_cell": {"O": 66, "Si": 25, "Ti": 8}, "density_g_per_cm3": 2.42, "youngs_modulus_gpa": 63.585, "mean_coordination": 4.152, "mean_bond_length_angstrom": 1.68, "formation_energy_ev_per_atom": -3.025, "bulk_modulus_gpa": 42.645, "shear_modulus_gpa": 25.404, "failures": [], "structure_from_the_learned_potential": {"cubic_cell_side_angstrom": 11.349, "positions_angstrom": {"O": [[3.842, 5.0, 10.09], [10.769, 4.608, 2.048], [9.143, 8.624, 9.921], [8.521, 4.101, 9.425], [4.321, 9.629, 5.58], [1.895, 4.068, 3.873], [5.293, 7.549, 4.504], [6.909, 7.485, 9.055], [8.894, 4.232, 6.789], [3.804, 7.501, 2.048], [1.632, 5.884, 11.26], [0.046, 8.081, 4.289], [0.787, 10.303, 2.419], [8.419, 4.575, 3.305], [3.116, 0.964, 1.116], [10.755, 3.719, 4.886], [7.374, 10.252, 1.539], [8.514, 3.971, 0.752], [7.753, 6.701, 4.842], [8.373, 6.283, 10.864], [6.857, 8.612, 6.457], [6.736, 1.967, 3.174], [10.598, 10.293, 8.48], [4.513, 2.735, 11.114], [6.331, 4.61, 10.845], [5.204, 11.195, 2.662], [9.326, 2.307, 2.562], [10.995, 4.318, 8.271], [2.291, 9.227, 0.611], [9.627, 9.387, 2.736], [0.876, 7.988, 6.826], [11.075, 3.568, 11.031], [11.166, 9.882, 11.186], [0.262, 8.06, 9.407], [2.335, 9.377, 8.46], [7.284, 9.128, 3.898], [0.676, 1.278, 0.302], [4.189, 2.351, 3.151], [0.775, 5.834, 5.392], [4.978, 9.37, 0.732], [4.449, 4.846, 1.369], [8.498, 2.283, 5.086], [4.432, 7.459, 6.988], [0.159, 7.954, 1.635], [1.298, 0.875, 7.56], [5.616, 0.471, 0.204], [8.468, 0.092, 3.673], [9.238, 6.377, 8.383], [3.525, 0.512, 9.948], [5.155, 0.776, 5.005], [5.102, 9.781, 8.668], [9.454, 6.858, 2.855], [1.616, 2.786, 9.526], [2.629, 11.285, 4.636], [11.248, 11.157, 5.4], [2.628, 7.659, 4.92], [10.774, 1.59, 9.189], [1.571, 3.508, 6.428], [2.284, 6.678, 8.741], [3.745, 7.473, 10.758], [1.105, 1.503, 2.949], [3.798, 0.333, 7.074], [10.431, 2.051, 6.816], [2.027, 3.341, 1.352], [4.326, 5.148, 3.841], [6.794, 6.45, 2.437]], "Si": [[0.321, 2.176, 10.348], [1.067, 7.393, 5.348], [4.802, 4.3, 11.175], [10.616, 9.298, 9.749], [8.27, 1.68, 3.622], [4.182, 1.179, 11.245], [9.319, 3.869, 2.139], [2.822, 6.244, 10.198], [9.445, 4.756, 8.236], [8.112, 6.145, 3.36], [4.064, 8.045, 5.521], [8.189, 10.049, 2.936], [6.841, 8.03, 4.968], [1.456, 8.019, 8.336], [0.749, 9.387, 1.079], [5.331, 1.241, 3.478], [3.677, 8.42, 0.713], [8.445, 7.223, 9.536], [3.946, 11.202, 5.558], [5.82, 10.629, 1.271], [1.709, 1.682, 1.475], [10.521, 8.052, 2.916], [9.623, 3.102, 5.883], [0.922, 4.253, 5.156], [7.941, 4.716, 10.806]], "Ti": [[5.796, 8.318, 7.917], [0.962, 11.31, 3.956], [0.726, 2.814, 7.91], [11.068, 0.294, 7.283], [0.687, 4.559, 0.747], [4.998, 6.292, 2.664], [3.535, 10.731, 8.556], [3.378, 3.899, 2.893]]}}, "structure_relaxed_by_dft": {"cubic_cell_side_angstrom": 11.368, "positions_angstrom": {"O": [[3.874, 5.018, 10.138], [10.791, 4.566, 2.06], [9.156, 8.658, 9.909], [8.563, 4.133, 9.421], [4.312, 9.611, 5.518], [1.849, 4.199, 3.79], [5.31, 7.509, 4.513], [6.921, 7.438, 9.078], [8.925, 4.291, 6.774], [3.81, 7.47, 2.061], [1.675, 5.918, 11.333], [0.074, 8.142, 4.31], [0.744, 10.373, 2.396], [8.426, 4.573, 3.283], [3.129, 0.957, 1.126], [10.748, 3.735, 4.835], [7.368, 10.253, 1.572], [8.57, 3.956, 0.724], [7.769, 6.679, 4.85], [8.414, 6.293, 10.888], [6.861, 8.583, 6.475], [6.694, 1.986, 3.237], [10.667, 10.327, 8.486], [4.53, 2.735, 11.145], [6.368, 4.604, 10.879], [5.2, 11.218, 2.704], [9.292, 2.281, 2.565], [11.035, 4.354, 8.259], [2.288, 9.231, 0.651], [9.625, 9.407, 2.783], [0.954, 8.025, 6.841], [11.177, 3.604, 11.02], [11.192, 9.897, 11.188], [0.253, 8.067, 9.41], [2.394, 9.343, 8.563], [7.279, 9.12, 3.921], [0.713, 1.298, 0.266], [4.137, 2.342, 3.171], [0.697, 5.867, 5.408], [4.964, 9.389, 0.78], [4.482, 4.845, 1.388], [8.5, 2.311, 5.096], [4.427, 7.466, 7.001], [0.145, 7.991, 1.652], [1.266, 0.927, 7.483], [5.629, 0.469, 0.24], [8.413, 0.09, 3.716], [9.276, 6.412, 8.399], [3.556, 0.495, 9.976], [5.074, 0.778, 5.051], [5.2, 9.778, 8.685], [9.506, 6.862, 2.905], [1.654, 2.776, 9.467], [2.564, 11.264, 4.651], [11.187, 11.257, 5.372], [2.644, 7.599, 4.908], [10.812, 1.616, 9.178], [1.561, 3.528, 6.347], [2.282, 6.657, 8.784], [3.761, 7.503, 10.785], [1.113, 1.545, 2.946], [3.71, 0.213, 7.108], [10.443, 2.117, 6.824], [2.053, 3.35, 1.322], [4.37, 5.12, 3.85], [6.831, 6.477, 2.433]], "Si": [[0.368, 2.197, 10.323], [1.078, 7.409, 5.359], [4.834, 4.299, 11.212], [10.642, 9.322, 9.747], [8.238, 1.681, 3.646], [4.201, 1.176, 11.277], [9.332, 3.844, 2.134], [2.847, 6.257, 10.245], [9.481, 4.796, 8.229], [8.147, 6.149, 3.361], [4.071, 8.021, 5.514], [8.179, 10.059, 2.971], [6.853, 8.006, 4.979], [1.48, 8.014, 8.372], [0.737, 9.418, 1.082], [5.29, 1.244, 3.527], [3.676, 8.424, 0.743], [8.47, 7.239, 9.558], [3.886, 11.171, 5.57], [5.815, 10.646, 1.311], [1.726, 1.695, 1.464], [10.542, 8.085, 2.949], [9.631, 3.145, 5.869], [0.889, 4.299, 5.099], [7.979, 4.721, 10.815]], "Ti": [[5.815, 8.277, 7.936], [0.911, 0.002, 3.946], [0.742, 2.86, 7.862], [11.057, 0.342, 7.275], [0.708, 4.585, 0.776], [5.036, 6.292, 2.683], [3.617, 10.672, 8.631], [3.384, 3.921, 2.895]]}}, "run_times": ["melt and quench on the learned potential PET-MAD-S 1.6 (with VASP's single points, to correct its pressure), 6 runs (99 to 102 atoms): 5,282 to 10,999 s each on 4 vCPUs (AMD EPYC).", "r²SCAN+rVV10 relaxation in VASP, 6 runs (99 to 102 atoms): 369 to 978 s each on 16 vCPUs (AMD EPYC, Intel Xeon).", "r²SCAN response to a field in VASP, 4 runs (99 to 102 atoms): 988 to 2,212 s each on 16 vCPUs (AMD EPYC, Intel Xeon).", "r²SCAN response to a field in VASP (again, by damped steps, as the Born charges had missed their sum rule), 4 runs (99 to 102 atoms): 2,126 to 3,408 s each on 16 vCPUs (AMD EPYC, Intel Xeon).", "r²SCAN+rVV10 force constants in VASP, 4 runs (99 to 102 atoms): 567 to 910 s each on 16 vCPUs (AMD EPYC, Intel Xeon).", "r²SCAN+rVV10 elastic constants in VASP, 6 runs (99 to 102 atoms): 1,046 to 1,763 s each on 16 vCPUs (AMD EPYC).", "HSE06 levels in VASP, 4 runs (99 to 102 atoms): 152 to 212 s each on 16 vCPUs (AMD EPYC, Intel Xeon).", "r²SCAN optical spectrum in VASP, 4 runs (99 to 102 atoms): 659 to 1,747 s each on 16 vCPUs (AMD EPYC)."]}